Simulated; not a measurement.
{"formula": "LiZnBr3", "space_group": "P2_1/m", "property": "spin–orbit splittings at the band edges", "method": {"name": "r²SCAN with spin–orbit coupling", "program": "dft", "known_error": "In our tests on 11 semiconductors with no atom heavier than tellurium, r²SCAN's split-off energies were typically 5% under the measured ones (in Carrier and Wei, arXiv:cond-mat/0403409), while its gaps are usually too narrow, and its spin splittings have had only one test against measurement (Sakano et al., arXiv:1205.3005)."}, "notes": ["The bands, and so the gap, were made self-consistent with spin–orbit coupling, with no atom moved.", "The crystal has an inversion, which with time reversal keeps every level twofold, so no band's spins are split.", "The remaining notes are on the crystal's structure and ground state.", "The gap of a halide in r²SCAN+rVV10 is typically 25 to 35% too narrow, by our tests."], "values": {"r²SCAN_gap_without_the_coupling_eV": 4.06, "r²SCAN_gap_with_the_coupling_eV": 3.95, "valence_top_at": "Γ", "conduction_bottom_at": "Γ", "valence_spin_splitting_meV": 0, "valence_spin_splitting_coefficient_α_eV_Å": 0, "conduction_spin_splitting_meV": 0, "conduction_spin_splitting_coefficient_α_eV_Å": 0}, "structure": {"cell": {"a": 7.492, "b": 3.859, "c": 9.375, "beta": 100.45}, "sites": [["Li", "2e", 0.1792, 0.25, 0.1355], ["Zn", "2e", 0.301, 0.25, 0.6964], ["Br", "2e", 0.0708, 0.25, 0.8475], ["Br", "2e", 0.5911, 0.25, 0.8482], ["Br", "2e", 0.7449, 0.25, 0.4639]], "relaxed_in": "r²SCAN+rVV10", "starting_structure": "a calculated one from the Alexandria database"}, "ground_state": {"method": "r²SCAN+rVV10", "program": "dft", "energy_above_hull_meV_per_atom": 29, "magnetic_order": "none"}, "notes_on_the_results": {"notes": ["Without the coupling, neither edge is a threefold level that lies clear of the other bands, so no split-off energy is given."]}, "run_times": {"this_property": ["r²SCAN single point, 2 runs (10 atoms): 10 s (36 k-points) and 18 s (140 k-points) on 4 vCPUs (Intel Xeon).", "r²SCAN single point with band energies (10 atoms, 36 k-points, bands at 100 k-points): 7 s on 16 vCPUs (Intel Xeon).", "r²SCAN single point with band energies (10 atoms, 36 k-points, bands at 5 k-points): 9 s on 4 vCPUs (Intel Xeon).", "r²SCAN+SOC single point with band energies (10 atoms, 36 k-points, with a search for the band edges over many further k-points): 7 s on 16 vCPUs (Intel Xeon).", "Together these used 6.2 vCPU-minutes."]}}